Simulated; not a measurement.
{"material": "amorphous Ta₈₀Y₁₄Al₆ oxide", "nominal_atomic_percent": {"Al": 1.82, "O": 69.7, "Ta": 24.24, "Y": 4.24}, "how_its_cells_were_made": "The learned potential PET-MAD-S 1.6 cooled 6 melts of about 99 atoms (starting temperature 4200 to 4500 K) at 93 to 99 K/ps, with its pressure corrected to DFT's, to 45% of their starting temperature, and then to 300 K in a few ps. VASP, in r²SCAN+rVV10 without spin, then relaxed each glass's atoms and volume at 0 K. Springs kept the hot anions from pairing. So fast a quench leaves more disorder than a real glass has, and the composition may really crystallise or unmix.", "cell": "Number 4 of 6. One cell's values scatter about the glass's.", "atoms_in_the_cell": {"Al": 1, "O": 69, "Ta": 24, "Y": 5}, "structure": {"method": "A learned potential's quench, last relaxed in r²SCAN+rVV10 by our DFT code.", "cubic_cell_side_angstrom": 11.119, "positions_angstrom": {"Al": [[7.93, 4.36, 0.05]], "O": [[3.74, 10.3, 9.17], [8.69, 2.88, 0.73], [7.53, 1.34, 4.76], [2.32, 7.21, 1.81], [9.25, 8.19, 2.63], [8.95, 11.02, 7.2], [0.34, 10.51, 6.08], [6.62, 2.12, 2.47], [4.41, 9.93, 0.6], [5.63, 1.02, 8.02], [10.17, 10.51, 10.5], [3.59, 8.76, 5.04], [3.96, 1.18, 1.29], [3.84, 0.03, 6.65], [2.86, 4.58, 2.33], [5.47, 0.99, 10.55], [7.85, 0.3, 0.07], [10.16, 0.5, 1.97], [10.05, 3.88, 9.17], [10.74, 1.6, 4.91], [1.03, 9.53, 8.95], [4.26, 2.67, 3.49], [6.46, 7.65, 4.36], [4.32, 3.38, 8.27], [7.21, 4.33, 9.59], [0.84, 8.46, 4.04], [4.78, 5.33, 10.36], [5.31, 2.07, 5.66], [0.39, 6.5, 5.74], [1.38, 4.32, 9.78], [6.74, 9.98, 8.75], [2.96, 6.14, 4.8], [9.79, 5.59, 3.03], [2.45, 10.39, 2.76], [9.93, 8.59, 7.59], [0.59, 9.22, 1.6], [2.81, 6.61, 8.98], [8.73, 7.41, 5.44], [4.84, 11.07, 3.58], [7.37, 4.87, 1.62], [6.14, 9.81, 5.84], [1.83, 8.31, 7.02], [1.31, 3.88, 4.18], [3.09, 3.38, 5.76], [6.76, 3.88, 7.19], [11.1, 7.41, 10.9], [0.02, 2.05, 10.73], [2.52, 1.79, 9.77], [1.93, 10.65, 0.15], [2.1, 1.79, 7.3], [6.93, 9.75, 3.06], [0.42, 3.47, 7.14], [5.36, 4.65, 4.48], [5.67, 6.17, 7.53], [2.09, 1.11, 4.58], [4.45, 8.43, 7.71], [9.23, 5.51, 11.01], [7.8, 4.0, 4.32], [11.04, 1.0, 8.4], [9.29, 10.27, 4.51], [9.07, 2.54, 6.58], [1.72, 1.97, 2.1], [2.49, 8.31, 10.72], [4.44, 8.44, 2.56], [10.9, 6.34, 8.51], [0.66, 5.08, 0.94], [8.83, 5.4, 7.11], [10.38, 3.08, 2.57], [8.18, 1.92, 9.02]], "Ta": [[5.22, 9.12, 4.11], [6.94, 0.58, 9.45], [1.02, 3.63, 2.26], [3.49, 0.4, 10.63], [6.24, 2.74, 4.14], [0.44, 9.31, 10.83], [8.75, 4.16, 2.67], [1.18, 2.57, 5.71], [3.3, 1.01, 3.08], [10.08, 6.86, 6.84], [0.89, 2.56, 8.98], [4.08, 1.92, 7.02], [9.08, 0.87, 5.6], [10.86, 5.43, 10.13], [9.66, 1.16, 0.39], [10.76, 10.34, 7.71], [3.48, 4.45, 4.15], [8.47, 3.58, 7.96], [2.81, 8.4, 8.68], [5.5, 4.79, 8.73], [1.99, 7.7, 5.28], [2.92, 9.02, 1.47], [5.24, 10.13, 7.44], [8.27, 8.72, 4.0]], "Y": [[6.09, 0.15, 1.55], [0.37, 10.68, 3.64], [6.93, 5.83, 5.78], [2.84, 5.89, 11.11], [0.04, 7.12, 2.14]]}}, "density": {"method": "The volume that VASP's r²SCAN+rVV10 gave after the learned potential's quench.", "known_error": "It was 4% from the measured density (root mean square) in 45 oxide glasses and dense films.", "g_per_cm3": 7.15}, "thermal_conductivity": {"method": "Calculated by the harmonic theory of Allen and Feldman, in r²SCAN+rVV10 without spin, by our plane-wave PAW DFT code. That relaxed the cell's atoms again at its volume, to 0.003 eV/Å, and found its force constants by perturbation theory, at 500 eV and Γ. They were interpolated to 4×4×4 wavevectors, with the long-ranged forces of the Born charges. A mode's diffusivity sums its couplings to the others by the heat flux, and we gave that sum's delta function a Gaussian's standard deviation of 1.1 meV, which is four spacings of the lower half of the modes. The modes have Bose–Einstein statistics, and the structure is frozen at every temperature. Anharmonicity, the long free paths of sound waves, any electrons' heat and a film's interfaces are left out.", "known_error": "It usually reads low, and it failed its check on films. For about 55 bulk oxide glasses at room temperature, it gave a median 0.8 of the measured value, and 0.65 to 1.1 for eight in ten. About a quarter of those were measured as diffusivities, which we multiplied by our own heat capacities. For 19 oxide and nitride films the median was 0.8 too, but that range was 0.5 to 1.6, and it predicted the changes between one laboratory's films no better than assuming none. In–Zn and In–Ga–Zn oxides read 0.45 to 0.75, and no oxide of Hf or Zr could be checked. Other temperatures are nearly unchecked, and the cold values can be much lower still, as Si₃N₄'s was at 100 K.", "at_300_k_w_per_m_k": 0.673, "along_x_y_and_z_at_300_k_w_per_m_k": [0.687, 0.657, 0.676], "by_temperature_w_per_m_k": {"100 K": 0.34, "150 K": 0.466, "200 K": 0.557, "250 K": 0.624, "300 K": 0.673, "400 K": 0.738, "500 K": 0.776, "600 K": 0.799}}, "dielectric_response": {"method": "Perturbation theory in r²SCAN+rVV10 by our DFT code, on a shifted 2×2×2 mesh, with the ions' part from the harmonic modes at Γ. One soft mode can dominate that part in a cell.", "known_error": "These weren't themselves checked against measurements. In 356 oxide cells both constants were a median 2% above those of a method in VASP, whose static constant erred by about 25% against measured oxides. That one was 1.6 to 1.8 times too high for five of nine films with much La or Zr, and only 0.4 to 0.6 of the four highest measured constants, those of Nb₂O₅, SrTa₂O₆, LaLuO₃ and a bismuth borate.", "electronic_dielectric_constant": 4.11, "static_dielectric_constant": 16.9, "mean_born_charges_e": {"Al": 2.95, "O": -2.39, "Ta": 5.89, "Y": 4.16}}, "run_times": ["r²SCAN+rVV10 relaxation, perturbation theory with a field and Allen–Feldman sums in our DFT code (99 atoms): 670 s on 16 vCPUs (AMD EPYC)."]}